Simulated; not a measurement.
{"formula": "Sr2RuO4", "space_group": "I4/mmm", "property": "surface energy and work function", "of": {"face": "(1 0 3)", "termination": "half a plane of O, with Sr at 1.26 Å beneath it as cut"}, "method": {"name": "r²SCAN on a slab", "program": "dft", "known_error": "In our r²SCAN tests on four faces of Fe and Ni, work functions were 0.25 to 1.0 eV too low, and Fe's mean surface energy matched measurement; other magnets' are untested."}, "notes": ["The slab was started in the crystal's magnetic order, and no other was tried at the face.", "The surface stress is rough: in our test on one face of a metal, it went from 0.8 to 1.9 N/m with the mesh and the thickness.", "The moments are sizes, for each element's outermost atoms, however deep those lie. Each is within a sphere whose radius is about 0.4 of its atom's shortest bond, so a change in that bond at the face changes the value by that alone.", "The cut leaves half of one plane on each side, and a face that ends in a whole plane can have very different values.", "The cut breaks 26.8 Sr–O (2.44 to 2.76 Å) and 6.0 Ru–O (1.95 to 2.05 Å) bonds per nm², for the two new faces together.", "The slab is bare and stoichiometric. A learned potential (PET-OMat) chose its cut and starting positions, from which r²SCAN relaxed it, with its middle held. A reconstruction may have been missed, and no other thickness was tried.", "The remaining notes are on the crystal's structure and ground state.", "Without a U, r²SCAN can turn an insulating oxide or halide with moments into a metal.", "r²SCAN can give a metal moments that are too large, or that the real one lacks, and can choose the wrong order."], "caution": "The crystal's structure or ground state is in some doubt; see the notes after the results.", "structure": {"cell": {"a": 3.89, "c": 12.691}, "sites": [["Sr", "4e", 0, 0, 0.3538], ["Ru", "2a", 0, 0, 0], ["O", "4c", 0, 0.5, 0], ["O", "4e", 0, 0, 0.1618]], "relaxed_in": "r²SCAN", "starting_structure": "a measured one from the Crystallography Open Database", "slab": {"atoms": 56, "thickness_A": 11.5, "surface_cell": {"a": 7.78, "b": 8.84, "gamma": 102.7}}}, "values": {"surface_energy_J_per_m2": 1.47, "work_function_eV": 4.61, "tensile_surface_stress_averaged_over_directions_N_per_m": -1.0, "outer_atoms_move_out_from_slab_middle_A": {"O": {"least": -0.47, "greatest": -0.28}}, "moment_within_spheres_of_topmost_atoms_μB": {"Ru": {"least": 1.17, "greatest": 1.55}}, "their_moment_within_spheres_in_the_crystal_μB": {"Ru": 1.09}}, "ground_state": {"method": "r²SCAN", "program": "dft", "energy_above_hull_meV_per_atom": 0, "magnetic_order": "ferromagnetic", "kind_of_order_is_decided_in_this_method": false}, "notes_on_the_results": {"notes": ["The remaining notes are on the crystal's structure and ground state.", "The magnetic order is undecided, since the lowest states are too close to rank with confidence.", "The Ru ions lie on a symmetry axis and, by a rough count from the net moment, may have their d level partly filled, and no run started from a Jahn–Teller distortion that alternates from ion to ion. So r²SCAN could have missed a gap that needs such a distortion, or an order of the orbitals or charges.", "The ground state leaves out spin–orbit coupling, which is strong on Ru, and can change or remove the moments, and with them the order and any gap."]}, "run_times": {"this_property": ["The learned potential PET-OMat, first guess at the structure, which DFT may not use (7 atoms): 6 s on 4 vCPUs (AMD EPYC).", "The learned potential PET-OMat, screening and relaxations of candidate slabs, 3 runs (at most 96 atoms): from 64 s (1 face) to 2.7 min (13 faces) on 16 vCPUs (Intel Xeon), summing to 4.9 min.", "r²SCAN relaxation in a fixed cell, 5 runs (spin-polarised, cell with vacuum): from 48 s (14 atoms, 100 k-points, 3 steps) to 29 min (42 atoms, 30 k-points, 7 steps) on 16 vCPUs (AMD EPYC), summing to 60 min.", "r²SCAN single point, 10 runs (spin-polarised): from 40 s (14 atoms, 196 k-points, cell with vacuum) to 14 min (56 atoms, 49 k-points, cell with vacuum) on 16 vCPUs, summing to 50 min.", "Together these used 30 vCPU-hours.", "These runs were for 5 cuts of its faces together."]}}